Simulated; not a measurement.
{"formula": "HfRuB4", "space_group": "Cmmm", "property": "Mössbauer parameters", "of": {"nucleus": "99Ru"}, "method": {"name": "r²SCAN", "program": "dft", "known_error": "In our tests its isomer shifts missed 11 measured ones by 0.06 mm/s on average, of a range of 1.9."}, "notes": ["The parameters are for atoms at rest. Velocities are for the γ ray of 89.4 keV. The coupling is eQVzz, for the excited level's tabulated quadrupole moment Q of +231 mb (Stone, IAEA, INDC(NDS)-0833, 2021).", "The isomer shift is against Ru metal, from the density at the nucleus by a straight line that is fitted to the measured shifts of 11 sites. Four of those are complex ions, which we calculated in salts of our own choice. We haven't compared this nucleus's calculated couplings with measured ones.", "Spin–orbit coupling is left out, which can move the gradients at and beside Hf. In our tests it moved some heavy elements' by next to nothing, and Bi's in Bi₂Se₃ by over half."], "caution": "Some of these results are doubtful; see the notes after them.", "structure": {"cell": {"a": 7.217, "b": 9.145, "c": 3.413}, "sites": [["Hf", "4i", 0, 0.2003, 0], ["Ru", "4g", 0.3091, 0, 0], ["B", "4h", 0.1174, 0, 0.5], ["B", "4j", 0, 0.4055, 0.5], ["B", "8q", 0.2218, 0.3388, 0.5]], "relaxed_in": "r²SCAN", "starting_structure": "a calculated one from the Alexandria database"}, "values": {"sites": {"Ru": {"isomer_shift_mm_per_s": -0.27, "quadrupole_coupling_mm_per_s": 0.07, "Vzz_1e21_V_per_m2": 0.88, "asymmetry": 0.61, "Vzz_axis": "along b"}}}, "ground_state": {"method": "r²SCAN", "program": "dft", "energy_above_hull_meV_per_atom": 79, "magnetic_order": "none"}, "notes_on_the_results": {"notes": ["At Ru, a coarser mesh of k-points changes the quadrupole coupling by 0.01 mm/s.", "By Löwdin's projections, Ru's d orbitals hold 7.15 electrons, and dxy + dx²−y² − (dxz + dyz)/2 − dz² is −0.05, with z along the axis of Vzz. These counts move charge from anions to cations, so they compare only between sites with like neighbours, and to about 0.03 electron. A positive imbalance makes Vzz more positive, but uneven p orbitals, which aren't counted, often outweigh it."]}, "run_times": {"this_property": ["r²SCAN single point with electric field gradients (12 atoms, 1,620 k-points): 13 s on 16 vCPUs (AMD EPYC).", "r²SCAN single point with electric field gradients (12 atoms, 784 k-points): 25 s on 4 vCPUs (Intel Xeon).", "r²SCAN single point (12 atoms, 784 k-points): 34 s on 4 vCPUs (AMD EPYC).", "Together these used 7.4 vCPU-minutes."]}}